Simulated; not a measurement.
{"title": "Selective deposition: the packing of a layer of PhNMe₂ [N,N-dimethylaniline] on bare TiN(100)", "series": [{"series": "Selective deposition: a layer of PhNMe₂ [N,N-dimethylaniline] on each surface", "what_changes": "the surface"}, {"series": "Selective deposition: a layer of each inhibitor on bare TiN(100)", "what_changes": "the inhibitor"}], "layer": "a layer of C₈H₁₀N from PhNMe₂, held by C–Ti and N–Ti bonds", "equation": "PhNMe₂ → C₈H₁₀N* + ½ H₂", "notation": "A star marks what is bound to the surface.", "method": {"slab": "The slab was cut from the bulk crystal, with 4 atomic layers. The lowest 2 are held at the bulk's places. Its pattern was then repeated in a wider cell. For this record DFT relaxed all but the 80 held atoms of the slab's 160 (Ti₈₀N₈₀), in a periodic cell of 13.36 by 13.36 Å at 90° (1.78 nm²) that is 25 Å high.", "dft": "Plane-wave PAW DFT, with a cutoff of 510 eV (around which the plane waves fade out), a 2×2 mesh of k-points shifted from Γ by 0.5 and 0.5 of a step, Gaussian smearing of 0.2 eV and a dipole correction. Each gas is one molecule in a box, at the same cutoff. Structures were converged on r²SCAN+rVV10's own forces, nearly always to 0.04 eV/Å, and to 0.1 unless a doubt says otherwise, by our optimiser, in which a learned potential only chooses the next point. Each energy is then a single point with a search for lower electronic states, magnetic ones included. The values in optB88-vdW, rev-vdW-DF2 and RPBE are such single points on r²SCAN+rVV10's structures, and not those methods' own minima or saddles. RPBE has no dispersion term, so can put a state that dispersion binds, as it does a large adsorbed molecule, far too high.", "form": "Its form is the product of a first reaction on the clean face: scission of one of its C–H bonds on the face's metal atoms. Our rule on r²SCAN+rVV10's rates picked it as the likeliest to last, of the forms that were calculated. The hydrogen that it leaves on the face is taken to go as H₂, with no barrier calculated. The fragment may well go on to lose more, which this layer leaves out.", "search": "Molecules were added one at a time, from 501 starts in all, which the potential PET-MAD (PET-MAD-S 1.6, learned from r²SCAN without spin), with D3(BJ) added, relaxed and ranked. The molecules could change their sites, and evenly spaced starts were tried too. The best were also annealed from 450 K with a second learned potential. At each listed coverage DFT took a few steps from the best few of each search, and relaxed the lowest. A lower packing may exist."}, "known_errors": ["This method's transition states missed our check against measurements: r²SCAN+rVV10 put 18 of 19, mostly of small molecules on silicon and metals, lower against the gas than experiments do, and was off by 0.38 eV on average (76% of their mean size, or 3.7 decades in a rate at 250 °C), and rev-vdW-DF2 by 0.30 eV (59%). A second check judged r²SCAN+rVV10's mean errors by pass marks that we fixed beforehand. Its measurements are mostly of small molecules, and its desorptions mostly of weakly bound ones, near 200 K. The 55 free-energy barriers to desorption from metals were 22% off, mostly too high, which passes, but is no better than guessing one value for all (rev-vdW-DF2 was 30% off, mostly too low, and misses). Without Au and Ag r²SCAN+rVV10's error is 32%, which would miss. The 31 on bare oxides and graphite were 18% off, which passes (rev-vdW-DF2 was 29% off, and misses). The 20 prefactors of desorption were 1.5 decades off, mostly too high, which only just passes, but is no better than guessing one value for all. The 16 free-energy barriers to a first reaction on metals were 26% off, mostly too low, which misses (rev-vdW-DF2 was 26% off, mostly too low, and misses). The 14 free-energy barriers to a layer's decomposition on metals were 51% off, mostly too high, which misses, and is no better than guessing one value for all (rev-vdW-DF2 was 50% off, and misses). The worst was four times too high, in a perfect layer that left its fragments no free site, and 3 more layers gave no value. The 10 chances that a precursor reacts at a collision were 4.2 decades off, too high in 8, which misses, and is no better than guessing one value for all (rev-vdW-DF2 was 4.0 decades off, too high in 8, and misses). About half of those references are our estimates from the dose that saturates a face, whereas the calculation is for its best site. The 12 chances that H₂ or CH₄ reacts at a collision with a metal were 1.6 decades off, too high in 12, which passes (rev-vdW-DF2 was 1.0 decades off, too high in 10, and passes). The 43 full layers' densities were 27% off, which misses. On metals the outcome was right for 42 of 43 molecules that react on heating, and 18 of 27 that leave whole, which misses. Another 5 of its slowest cases hadn't ended. No rate was checked for a precursor of Mo, Ru or Hf, on a native oxide, or for any precursor on a layer.", "Of 30 random early layers that were searched again, twice as hard and from another seed, 28 (nine on conductors) were compared in r²SCAN+rVV10, as the other two had since been given another form. The full layer's count changed in 10 (36%), by one molecule in seven and by two in three, so its density is rough. At the same coverage the mean energy of adding moved by 0.05 eV on average (4% of its mean size), either way. The first molecule's moved by over 0.1 eV in five, and by 0.69 eV (32%) at most.", "Every molecule takes one form, that of the first on the clean face, and counts only if it lies about as close to the face as that. Later reactions, such as further bonds to the face or cross-links, are left out, as are the barriers to adding each molecule. The cell holds a whole number of molecules, so the density comes in steps of 0.56 per nm². A real layer has disorder and gaps that so small a cell can't show.", "Energies are electronic ones, extrapolated to no smearing, with no zero-point, thermal or entropy terms and no spin–orbit coupling. They hold for this slab and coverage, and the slab's size wasn't varied for this case.", "These are calculated steps on ideal slabs, and no forecast of whether or where a film grows, even where the methods agree. A rule that we built on such steps called 22 of 50 published cases of selective deposition rightly (44%), where always saying “no selectivity” gets 25."], "doubts": ["Some of these results are doubtful; see the notes after them."], "coverages": {"about": "An energy of adding is the equation's, for each molecule that was added since the row before, and is negative where that is favourable. Heights are those of each molecule's top atom above the clean face's four highest heavy atoms. The hidden share and the widest opening (a circle's diameter) are of the molecules' van der Waals spheres, seen from straight above. The spacing is the mean distance to the nearest molecule's foot. Charges are Bader's, for each molecule's largest fragment. All but the energies are r²SCAN+rVV10's.", "in_order": [{"molecules": 0, "per_nm2": 0.0, "dipole_e_Å": -0.25, "work_function_eV": 2.81}, {"molecules": 1, "per_nm2": 0.6, "energy_of_adding_eV": {"r²SCAN+rVV10": -0.61, "rev-vdW-DF2": -0.33, "optB88-vdW": -0.55, "RPBE": 1.06}, "bonds_to_the_face": {"N–Ti": {"for_each_molecule": 1.0, "mean_Å": 2.41}, "C–Ti": {"for_each_molecule": 1.0, "mean_Å": 2.22}}, "heights_Å": [5.6], "spacing_Å": 13.4, "hidden_share": 0.24, "widest_opening_Å": 10.1, "charge_e": -0.65, "dipole_e_Å": -0.34, "work_function_eV": 2.89}, {"molecules": 2, "per_nm2": 1.1, "bonds_to_the_face": {"N–Ti": {"for_each_molecule": 1.0, "mean_Å": 2.39}, "C–Ti": {"for_each_molecule": 1.0, "mean_Å": 2.23}}, "heights_Å": [5.4, 5.5], "spacing_Å": 6.7, "hidden_share": 0.48, "widest_opening_Å": 6.1, "charge_e": -0.65, "dipole_e_Å": -0.41, "work_function_eV": 2.95}, {"molecules": 3, "per_nm2": 1.7, "bonds_to_the_face": {"N–Ti": {"for_each_molecule": 1.0, "mean_Å": 2.4}, "C–Ti": {"for_each_molecule": 1.0, "mean_Å": 2.23}}, "heights_Å": [5.3, 5.5, 5.6], "spacing_Å": 6.6, "hidden_share": 0.72, "widest_opening_Å": 5.4, "charge_e": -0.65, "dipole_e_Å": -0.48, "work_function_eV": 3.01}, {"molecules": 4, "per_nm2": 2.2, "is": "the full layer", "bonds_to_the_face": {"N–Ti": {"for_each_molecule": 1.0, "mean_Å": 2.4}, "C–Ti": {"for_each_molecule": 1.0, "mean_Å": 2.22}}, "heights_Å": [5.6, 5.6, 5.8, 5.8], "spacing_Å": 6.5, "hidden_share": 0.9, "widest_opening_Å": 1.2, "charge_e": -0.63, "dipole_e_Å": -0.47, "work_function_eV": 2.99}, {"molecules": 5, "per_nm2": 2.8, "is": "one more than the full layer", "bonds_to_the_face": {"N–Ti": {"for_each_molecule": 0.6, "mean_Å": 2.42}, "C–Ti": {"for_each_molecule": 1.0, "mean_Å": 2.21}}, "heights_Å": [5.6, 6.0, 6.1, 6.2, 6.2], "spacing_Å": 5.1, "hidden_share": 0.96, "widest_opening_Å": 1.4, "charge_e": -0.62, "dipole_e_Å": -0.45, "work_function_eV": 2.95}]}, "full_layer": {"criterion": "By our own criterion the layer is full once further molecules would each gain over 0.5 eV less than the first, on average. That is the least limit that we use.", "molecules": 4, "per_nm2": 2.2, "count_by_each_method_among_the_listed_coverages": {"r²SCAN+rVV10": 4, "rev-vdW-DF2": 4, "optB88-vdW": 4, "RPBE": 4}}, "values": [{"quantity": "the energy of adding the first molecule", "eV": {"r²SCAN+rVV10": -0.61, "rev-vdW-DF2": -0.33, "optB88-vdW": -0.55, "RPBE": 1.06}, "agreement": "The slab's 3 methods with dispersion agree on the sign, and span 0.28 eV, or 46% of r²SCAN+rVV10's value. RPBE, without dispersion, has the opposite sign to r²SCAN+rVV10."}, {"quantity": "the mean energy of adding a molecule, up to the full layer", "eV": {"r²SCAN+rVV10": -0.84, "rev-vdW-DF2": -0.57, "optB88-vdW": -0.85, "RPBE": 1.11}, "agreement": "The slab's 3 methods with dispersion agree on the sign, and span 0.28 eV, or 33% of r²SCAN+rVV10's value. RPBE, without dispersion, has the opposite sign to r²SCAN+rVV10."}], "notes": ["On a 3×3 mesh of k-points, r²SCAN+rVV10 moves the first molecule's energy by -0.05 eV (8%).", "On a 3×3 mesh of k-points, r²SCAN+rVV10 moves the full layer's mean energy by -0.04 eV (5%).", "optB88-vdW's values are less sure, since the program warned of the cell with 1 molecule, the cell with 2 molecules, the cell with 3 molecules, the cell with 4 molecules, the cell with 5 molecules and the layer with a hole (density in vacuum).", "rev-vdW-DF2's values are less sure, since the program warned of the cell with 1 molecule, the cell with 2 molecules, the cell with 3 molecules, the cell with 4 molecules, the cell with 5 molecules and the layer with a hole (density in vacuum).", "RPBE's values are less sure, since the program warned of the cell with 1 molecule, the cell with 2 molecules, the cell with 3 molecules, the cell with 4 molecules, the cell with 5 molecules and the layer with a hole (density in vacuum)."], "structure": {"about": "The full layer as r²SCAN+rVV10 relaxed it, in Å, without the hydrogens on carbon. The vacuum lies along +z.", "cell_in_the_plane": [[13.36, 0.0], [0.0, 13.36]], "molecules": ["C 2.39 2.78 15.13; N 1.64 4.00 14.73; C 0.29 3.85 15.29; C 2.39 5.15 15.27; C 3.58 5.56 14.62; C 4.32 6.54 15.30; C 3.91 7.13 16.50; C 2.69 6.76 17.05; C 1.94 5.77 16.43", "C 9.07 2.78 15.13; N 8.32 4.00 14.73; C 6.97 3.85 15.29; C 9.07 5.16 15.27; C 10.26 5.56 14.62; C 10.99 6.54 15.30; C 10.59 7.13 16.50; C 9.37 6.77 17.05; C 8.62 5.77 16.43", "C 9.32 11.67 15.12; N 8.07 10.97 14.73; C 8.16 9.61 15.29; C 6.96 11.77 15.30; C 6.52 12.93 14.63; C 5.60 13.71 15.34; C 5.11 13.39 16.60; C 5.52 12.21 17.20; C 6.45 11.41 16.55", "C 2.64 11.68 15.12; N 1.39 10.97 14.73; C 1.49 9.61 15.29; C 0.28 11.77 15.30; C -0.16 12.93 14.63; C -1.08 13.71 15.34; C -1.57 13.39 16.60; C -1.15 12.22 17.20; C -0.23 11.41 16.55"], "atoms_of_the_face_that_they_are_bonded_to": "Ti 0.02 -0.02 12.45; Ti 1.33 10.70 12.35; Ti 6.70 -0.02 12.45; Ti 8.01 10.70 12.35; Ti 1.36 4.02 12.35; Ti 4.00 5.33 12.45; Ti 8.04 4.02 12.35; Ti 10.68 5.33 12.45"}, "notes_on_the_results": {"doubts": ["The program warned of the cell with 1 molecule (density in vacuum).", "The program warned of the cell with 2 molecules (density in vacuum).", "The program warned of the cell with 3 molecules (density in vacuum).", "The program warned of the cell with 4 molecules (density in vacuum).", "The program warned of the cell with 5 molecules (density in vacuum).", "The program warned of the layer with a hole (density in vacuum)."]}, "run_times": ["search for a layer's packing with the learned potential PET-MAD and D3(BJ), 6 runs (179 to 274 atoms): 460 to 2,392 s each on 32 vCPUs (AMD EPYC).", "r²SCAN+rVV10 relaxation, with the learned potential PET-MAD choosing the steps, 3 runs (160 to 217 atoms): 111 to 393 s each on 16 vCPUs (AMD EPYC, Intel Xeon).", "r²SCAN+rVV10 single point, with a search for lower electronic states, 8 runs (160 to 255 atoms): 676 to 2,870 s each on 16 vCPUs (AMD EPYC, Intel Xeon).", "anneals by molecular dynamics, and relaxations with a learned potential, and not DFT, 5 runs (179 to 255 atoms): 158 to 300 s each on one shared H100.", "r²SCAN+rVV10 start of a relaxation, with the learned potential PET-MAD choosing the steps, 23 runs (179 to 255 atoms): 131 to 918 s each on 16 vCPUs (AMD EPYC, Intel Xeon).", "r²SCAN+rVV10 relaxation of a molecule in the DFT code, with the learned potential PET-MAD choosing the steps, 2 runs (2 to 20 atoms): 13 to 70 s each on 8 vCPUs (AMD EPYC, Intel Xeon).", "r²SCAN+rVV10 single point of a molecule in the DFT code, with a search for lower electronic states, 2 runs (2 to 20 atoms): 14 to 108 s each on 8 vCPUs (AMD EPYC, Intel Xeon).", "search for a layer's weakest molecule with the learned potential PET-MAD and D3(BJ) (236 atoms): 106 s on 16 vCPUs (AMD EPYC).", "rev-vdW-DF2 single point, with a search for lower electronic states, 7 runs (160 to 255 atoms): 300 to 1,188 s each on 16 vCPUs (AMD EPYC, Intel Xeon).", "optB88-vdW single point, with a search for lower electronic states, 7 runs (160 to 255 atoms): 307 to 1,625 s each on 16 vCPUs (AMD EPYC, Intel Xeon).", "RPBE single point, with a search for lower electronic states, 7 runs (160 to 255 atoms): 359 to 1,605 s each on 16 vCPUs (AMD EPYC, Intel Xeon).", "rev-vdW-DF2 single point of a molecule in the DFT code, with a search for lower electronic states, 2 runs (2 to 20 atoms): 14 to 26 s each on 8 vCPUs (AMD EPYC).", "optB88-vdW single point of a molecule in the DFT code, with a search for lower electronic states, 2 runs (2 to 20 atoms): 14 to 25 s each on 8 vCPUs (AMD EPYC).", "RPBE single point of a molecule in the DFT code, with a search for lower electronic states, 2 runs (2 to 20 atoms): 7 to 13 s each on 8 vCPUs (AMD EPYC).", "r²SCAN+rVV10 single point, with a search for lower electronic states, 3 runs (160 to 236 atoms): 978 to 5,431 s each on 32 vCPUs (AMD EPYC, Intel Xeon)."]}